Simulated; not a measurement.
{"formula": "ScAlTeO6", "space_group": "P-31c", "property": "point defect", "of": {"defect": "Fe on Sc's site"}, "method": {"name": "r²SCAN supercell at one k-point, searched from several starting structures in PBEsol, corrected for its size, and set against HSE06's band edges", "program": "VASP 6.6.1, with our DFT code for the band edges and the permittivity, and pydefect 0.10.1 for the correction", "known_error": "Twenty-nine levels of Ti to Cu, nearly all in tetrahedral semiconductors, were 0.2 eV from measured ones on average, but both in gaps of over 3.5 eV were 0.8 too high; formation energies were 0.5 eV off for Schottky and Frenkel pairs, nearly all in halides, and a like calculation of neutral oxygen vacancies was 0.8 eV off."}, "notes": ["Charges from +3 to −3 were calculated, in a supercell of 72 atoms whose images lie 9.9 Å apart. There, at one mean-value k-point, away from Γ, VASP relaxed 35 defect structures with PBEsol, and then, with r²SCAN, the best at each charge that the defect held. A relaxation stops, often at its first step in the second functional, once it is predicted to gain under 4 meV more in the first or 8 meV in the second, and that gain is counted. One that runs out of steps may have up to 50 meV left. The size correction (after Kumagai and Oba) uses a static permittivity of 13.3 to 13.4 by axis.", "The remaining notes are on the crystal's structure and ground state.", "The gap in r²SCAN is typically 20 to 30% too narrow, by our tests."], "caution": "Some of these results are doubtful; see the notes after them.", "structure": {"cell": {"a": 4.957, "c": 9.149}, "sites": [["Sc", "2b", 0, 0, 0], ["Al", "2c", "1/3", "2/3", 0.25], ["Te", "2d", "2/3", "1/3", 0.25], ["O", "12i", 0.0026, 0.355, 0.1361]], "relaxed_in": "r²SCAN", "starting_structure": "a calculated one from the Alexandria database"}, "values": {"host_band_gap_eV": 5.29, "stable_charges": null, "transition_levels": [{"charges": "+2/+1", "above_valence_band_eV": null, "below_conduction_band_eV": null}, {"charges": "+1/0", "above_valence_band_eV": null, "below_conduction_band_eV": null}, {"charges": "0/-1", "above_valence_band_eV": 3.42, "below_conduction_band_eV": 1.87}, {"charges": "-1/-3", "above_valence_band_eV": 4.47, "below_conduction_band_eV": 0.82}], "formation_energy_with_fermi_level_at_valence_band_top_eV": {"+3": 0.34, "+2": -0.49, "+1": null, "0": 0.74, "-1": 4.16, "-3": 13.1}, "formation_energy_with_fermi_level_in_mid_gap_eV": null, "growth_for_these_energies": {"favours_the_defect": "most", "chemical_potentials_from_elements_at_0_K_eV": {"Fe": -2.57, "Sc": -8.29}, "in_equilibrium_with": ["the phases into which the crystal would decompose, in its place", "solid Sc₂TeO₆ from the Materials Project", "solid Fe₂TeO₆ from the Materials Project"]}, "unpaired_electrons": {"+2": 3, "0": 5, "-1": 4, "-3": 4}, "capture_of_a_carrier": {"charge_before": -1, "captures": "hole", "zero_phonon_line_eV": 3.42, "relaxation_energy_eV": 0.7, "mean_phonon_energy_meV": 82, "huang_rhys_factor": 8.6, "classical_barrier_to_nonradiative_capture_eV": 2.62, "emission_peak_if_radiative_eV": 2.72, "emission_width_at_300_K_eV": 0.59}}, "ground_state": {"method": "r²SCAN", "program": "our DFT code", "energy_above_hull_meV_per_atom": 24, "magnetic_order": "none"}, "notes_on_the_results": {"notes": ["Aligned by the mean electrostatic potential, HSE06's valence-band top lies 0.84 eV below r²SCAN's, and its conduction-band bottom 0.46 eV above r²SCAN's, whose gap is 3.99 eV with the supercell's settings. These values leave out spin–orbit coupling, which hardly changes the ground state's gap. Unless it is said below, a deep level stays put while those edges move, so its depth changes by that edge's shift.", "The level (+1/0) isn't given: a further electron may well be held like the one before it, but this method can't show how deeply. Whatever that state's energy, the charges +2 and 0 cross 0.61 eV above the valence-band top and 4.68 eV below the conduction-band bottom. The charge of 0 may not be stable at all, since the state at a charge of +1 may lie lower. The level (−1/−3) takes more than one electron at once (negative U), and there the charge −2 lies 1.01 eV higher.", "At a charge of −1, with four unpaired electrons and 94% of the atoms' spin on one Fe, it has 6 O at 2.16 Å, where Sc had 6 O at 2.15 Å. At a charge of 0, with five unpaired electrons and 86% of the atoms' spin on one Fe, it has 6 O at 2.11 Å, where Sc had 6 O at 2.15 Å. At a charge of −3, with four unpaired electrons and 93% of the atoms' spin on one Fe, it has 6 O at 2.12 to 2.17 Å, where Sc had 6 O at 2.15 Å. At a charge of +2, with three unpaired electrons and 83% of the atoms' spin on one Fe, it has 6 O at 1.97 Å, where Sc had 6 O at 2.15 Å.", "These energies put the crystal 24 meV per atom above its competing phases of other formulas, which is within the functional's error, so it is taken as level with them, which narrows the chemical potentials' range or fixes them.", "At a charge of −1 the defect can capture a hole from the valence-band top, which frees 3.42 eV. The atoms then move, by 0.8 amu^½ Å in mass-weighted distance, and give 0.70 eV to phonons, so the emission peaks at 2.72 eV. Of that relaxation, 0.38 eV is the correction for the cell's size, mostly for the ions' polarisation beyond it. The motion and its forces are only those within the cell. By the forces that set off that motion, the phonons' mean energy is 82 meV, and so the Huang–Rhys factor is 8.6. That makes the band 0.57 eV wide at half its height in the cold, and 0.59 eV at 300 K. The two states' parabolas cross 2.6 eV up, which is the classical barrier to capture without light. Any error in HSE06's gap passes into these energies. Stiff modes rule the phonons' mean energy, so the Huang–Rhys factor is a lower bound. This isn't the light of a transition within Fe's own d or f shells, which wasn't calculated. The hole is taken from its band's edge, though by this method it first traps itself in this crystal, by 0.75 eV, which would lower the zero-phonon line by as much. In our tests in GaN, this method's emission peaks were 0.15 to 0.9 eV too low.", "At a charge of +1, −2 and −3 at least one starting structure didn't settle, or rearranged the whole cell, and is left out. Where Fe has a partly filled d or f shell, its levels are less sure, since r²SCAN misplaces such a shell. At a charge of +3 a state with four unpaired electrons lay lowest in PBEsol, but had some of its charge in a band. So the one that was kept, with no unpaired electrons, may be an excited state, and that charge more stable than it seems.", "These further numbers aren't settled. A state at a charge of +1 isn't counted, since some of the charge is in a band. If it is counted, then by r²SCAN's own states, at +3, +2, +1, 0, −1, −2 and −3, the metastable (+2/+1) lies 1.38 eV above the valence-band top. A carrier in a wide orbital is counted from its band edge there, and moves with it from r²SCAN to HSE06. The energy of so spread a hole depends on the cell. At its one k-point, the perfect crystal's highest filled level lies 0.06 eV below the valence-band top.", "There is only a bound on the energy at a charge of +1, so the levels on either side aren't settled, and nor is the energy in mid-gap.", "These numbers aren't settled, and are only for information. The charges that came out stable are +2, 0, −1 and −3. With the Fermi level at the valence-band top, the formation energy came out at 4.55 eV or less at a charge of +1. A bound isn't a run's energy, but that of the next charge with a weakly bound carrier added. Counted from the valence-band top, the runs put the level (+2/0) at 0.61 eV. In mid-gap the formation energy came out at 0.74 eV.", "With the Fermi level at the valence-band top, the formation energy is 9.64 eV at a charge of −2. By these runs that charge is never stable.", "O₂ is taken as no richer than at 1000 K and 1 bar, and all else is at 0 K. With the Fermi level less than 0.24 eV above the valence-band top, or less than 1.13 eV below the conduction-band bottom, its energy is below zero, so it would form until it had pushed the Fermi level back.", "By this method, the last electron at a charge of −3 is bound hardly more deeply, if at all, than one that traps itself in the perfect crystal, which gains 0.85 eV with its self-interaction avoided. So it may belong or pass to the host, and that charge may not be stable. Only the nearest neighbours are listed, so longer bonds may be left out. HSE06 often makes so wide a gap too narrow, by a few tenths of an eV or, in the widest, by over 2 eV, so levels may lie further from one edge or both than is given, and one just inside the true gap may be missed. The edges' error also passes into the formation energies of charged states, and of those with a shallow or localised carrier."]}, "run_times": {"this_property": ["Our DFT code, r²SCAN single point (18 atoms, 75 k-points): 7 s on 4 vCPUs (AMD EPYC).", "Our DFT code, HSE06 single point with band energies (18 atoms, 32 k-points, bands at 3 k-points): 35 s on 16 vCPUs (AMD EPYC).", "Our DFT code, r²SCAN single point with band energies (18 atoms, 144 k-points, bands at 4 k-points): 12 s on 4 vCPUs (AMD EPYC).", "Our DFT code, r²SCAN DFPT Γ-point phonons, permittivity and Born charges with their ground state (18 atoms, 75 k-points, further k-points of its own for the field's response): 35 s on 16 vCPUs (AMD EPYC).", "pydefect, finite-size charge corrections, 37 runs: 1 to 3 s each on 4 vCPUs, summing to 79 s.", "Its runs, timed or not, include those on the perfect crystal, and any on an element, but not those behind its hull of competing phases."]}}